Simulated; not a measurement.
{"step": "In• + H₂ → In–H + H", "site": "a dangling bond on In, backed by two P and one O", "place": "0.4 Å into the InP from interface 2, the lower cation-terminated (001) face of InP under Al₂O₃", "stack": "Al₂O₃ on In-terminated InP(001)", "series": ["a molecule that passivates one dangling bond and frees an H atom (at H122, a dangling bond on In, backed by two P and one O) in a stack of Al₂O₃ on In-terminated InP(001), by the molecule", "the step X• + H₂ → X–H + H (X is the site's own atom), at the dangling bonds in a stack of Al₂O₃ on In-terminated InP(001)"], "model": "The clean cell has 262 atoms and is 11.8 × 11.8 Å in the plane. It repeats 19 Å of InP and 13 Å of amorphous Al₂O₃, with no vacuum. The cell is a periodic stack of 19 Å of InP(001), at its own r²SCAN lattice in the plane, and 13 Å of amorphous Al₂O₃, of about 3.2 g/cm³. The channel's two faces have 34 In–O and 2 In–H bonds. The film has just enough oxygen to close every shell. The learned potentials NEP89 and PET-MAD melted the film and cooled it over about 140 ps, with restraints that kept the faces' chosen bonds, the layers and a small dipole, and kept it from crystallising. It was chosen from several such quenches for a clean gap and a weak field in the channel, in r²SCAN, as Al₂O₃ on cation-terminated In₀.₅Ga₀.₅As(001), whose elements were then changed. r²SCAN made and undid 12 defects in it, to let it settle, and relaxed its atoms and its period. A real interface has many local structures, and this is only one model. The disorder of so small a cell leaves a built-in field of about 0.5 V/nm in the film, in HSE06, which shifts its levels with depth.", "method": "Plane-wave PAW DFT in our DFT code, with waves that fade out about a cutoff of 510 eV and end at 561, the one k-point (¼, ¼, ¼) and 0.01 eV of Gaussian smearing. A model of springs sketched routes for this step, with its possible partners and the sides from which they meet. PET-MAD and another learned potential followed those, and proposed 3 routes. The meta-GGA r²SCAN took a single point at each one's top, and relaxed the ends of each, with all atoms free in a fixed lattice. It ran a climbing-image nudged elastic band of five inner images on 1 of them. The screened hybrid HSE06 then relaxed that route's ends and band again. The values in the double range-separated hybrid HISS and the long-range corrected hybrid LC-ωPBE are single points on HSE06's structures. The values in r²SCAN+rVV10 and the GGA RPBE are single points on r²SCAN's structures. The periodic images of each stage's fitted dipole are removed by this study's own model of layered dielectrics. Every functional's start, top and end were solved with a search for lower electronic states. This is one step at one site of one model, and another mechanism can be lower. The energies have no vibrations, tunnelling or temperature.", "known_errors": "Against 10 measured activation energies of H₂'s reaction with dangling bonds and of the H's loss, with zero-point terms, HSE06 was 0.35 eV off on average (16% of their size). That missed our marks, but beat predicting no change between like cases. The others' mean misses were: HISS 0.36 eV (17%), r²SCAN 0.39 eV (18%). At the Si and Ge of a channel, its barriers counted from H₂ in the gas were on average 0.33 eV too low (21%), and its energies to free an H atom 0.48 eV too high (18%). Some of the measured barriers count from H₂ dissolved in the oxide, which could move that first error by 0.1 eV (6%) either way. Those are all in Si, SiGe, SiC or SiO₂, and no other material's, passivant's or step's energy was checked. In 162 cases drawn at random, a wider search from another seed found a top over 0.1 eV lower in r²SCAN for 11, by up to 1.05 eV (65% of its barrier). In 124 cases, VASP's r²SCAN barrier on the same structures differed by 0.01 eV on average (0.9%). A site alone was relaxed once from the clean stack's structure, with no search for lower forms. ", "notes": ["In HSE06 and r²SCAN the H that is given off ends bonded to In5, and not as a free atom.", "In HSE06 the program warned that an end may lie above its minimum, which would make the barrier from it too low.", "In HSE06 and r²SCAN an atom over 5 Å away moves by over 0.4 Å between the ends, so the energies may include a change in the stack itself.", "In HSE06 the end lies under 0.03 eV below the top, and so is hardly a minimum.", "In r²SCAN the end reacted as it relaxed, so it was relaxed again with H263–H264 held apart, at about a learned potential's distance. It is no minimum, and energies that count from it depend on that distance.", "In r²SCAN the program warned that the band's barrier is doubtful.", "In r²SCAN no point of the path is higher than its end, which stands for the top.", "The two paths differ in whether In5–P13 changes, so some of the functionals' spread may come from that.", "In HSE06, HISS and LC-ωPBE the start has spin or a change of bonds elsewhere in the stack. Its energy then depends on this thin cell, so no barrier or reaction energy uses it.", "In HSE06, HISS, LC-ωPBE, r²SCAN, r²SCAN+rVV10 and RPBE the top has spin or a change of bonds elsewhere in the stack. Its energy then depends on this thin cell, so no barrier or reaction energy uses it.", "In HSE06, HISS, LC-ωPBE, r²SCAN, r²SCAN+rVV10 and RPBE the end has spin or a change of bonds elsewhere in the stack. Its energy then depends on this thin cell, so no barrier or reaction energy uses it.", "In r²SCAN, r²SCAN+rVV10 and RPBE the start has an electron in the stack's own bands, or on atoms further from the site. Its energy then may depend on this thin cell, so no barrier or reaction energy uses it."], "conventions": "The reaction energy is the end's less the start's. Each is this route's own local minimum, with the reactants or the products side by side, and their lowest form can lie well under it. Atoms keep their numbers in the clean stack, but for added ones and the site's own H, which follow those, and z runs across the layers. Each near atom is given in one periodic image, so a bond may cross the cell's edge. An IAO charge is an atom's charge in our DFT code's intrinsic atomic orbitals.", "bonds_in_HSE06": {"broken": ["In5–P13", "P96–In99", "In99–O184", "O165–Al213", "H263–H264"], "formed": ["In2–H263", "In5–H264", "In99–O137"]}, "reaction_energy_between_the_separated_parts_eV": {"HSE06": 1.87, "HISS": 1.75, "LC-ωPBE": 1.57, "r²SCAN": 1.97, "r²SCAN+rVV10": 1.94, "RPBE": 2.18}, "paths": {"HSE06": {"distance_along_it_angstrom": [0.0, 1.22, 2.18, 3.24, 4.55, 5.73, 6.21], "uncorrected_energy_eV": [0.0, 0.06, 0.0, -0.03, 0.14, 1.31, 1.28], "lengths_angstrom": {"In2–H263": [2.89, 2.87, 3.18, 3.23, 2.62, 1.75, 1.72], "In5–P13": [2.55, 2.55, 2.55, 2.54, 2.55, 2.75, 2.94], "In5–H264": [2.81, 2.65, 2.71, 2.78, 2.4, 1.81, 1.77], "P96–In99": [2.81, 2.81, 2.81, 3.5, 3.52, 3.52, 3.53], "In99–O137": [3.14, 3.14, 3.14, 2.26, 2.25, 2.25, 2.24], "In99–O184": [2.36, 2.36, 2.36, 2.7, 2.77, 2.77, 2.78], "O165–Al213": [2.2, 2.2, 2.23, 2.25, 2.66, 2.65, 2.65], "H263–H264": [0.76, 0.75, 0.76, 0.76, 0.76, 1.93, 2.48]}}, "r²SCAN": {"distance_along_it_angstrom": [0.0, 1.06, 2.07, 2.94, 3.91, 5.18, 6.22], "uncorrected_energy_eV": [0.0, 0.06, 0.02, 0.04, 0.05, 0.38, 1.24], "lengths_angstrom": {"In2–H263": [2.86, 2.98, 3.21, 3.23, 3.04, 2.03, 1.73], "In5–H264": [2.77, 2.67, 2.83, 2.7, 2.56, 2.12, 1.77], "P96–In99": [2.8, 2.8, 2.88, 3.36, 3.44, 3.41, 3.41], "In99–O137": [3.14, 3.15, 2.93, 2.31, 2.27, 2.28, 2.28], "In99–O184": [2.36, 2.36, 2.4, 2.64, 2.75, 2.7, 2.7], "O165–Al213": [2.17, 2.17, 2.19, 2.38, 2.68, 2.62, 2.63], "H263–H264": [0.76, 0.75, 0.75, 0.76, 0.76, 0.91, 2.28]}}}, "hydrogen's_vibrations_in_r²SCAN": {"moving_atoms_with_all_others_held": ["H263", "H264"], "harmonic_modes_per_cm": {"start": [127, 336, 408, 518, 628, 4157], "top": [305, 350, 396, 637, 1481, 1767], "end": [305, 350, 396, 637, 1481, 1767]}, "zero_point_energy_to_add_eV": {"barrier": {"H": -0.077, "D": -0.054}, "reverse_barrier": {"H": 0.0, "D": 0.0}, "reaction_energy": {"H": -0.077, "D": -0.054}}}, "electrons_in_HSE06": {"gap of InP, eV": 1.32, "start": {"iao_charges": {"H263": -0.02, "H264": 0.06, "In2": 0.74}, "hirshfeld_spins": {"In7": 0.31, "P15": 0.11, "O117": 0.08, "P10": 0.07}}, "top": {"iao_charges": {"H263": -0.14, "H264": -0.06, "In2": 0.62}, "hirshfeld_spins": {"P13": 0.39, "H264": 0.2, "In5": 0.09}}, "end": {"iao_charges": {"H263": -0.15, "H264": -0.1, "In2": 0.62}, "hirshfeld_spins": {"P13": 0.52, "H264": 0.14, "In5": 0.09}}}, "ends_in_HSE06": {"start": [{"atom": "H263", "bonds_angstrom": {"H264": 0.756}}, {"atom": "H264", "bonds_angstrom": {"H263": 0.756}}, {"atom": "In2", "bonds_angstrom": {"O118": 2.058, "P9": 2.501, "P10": 2.526}, "bond_angles_degrees": [102.1, 122.6, 129.2]}], "end": [{"atom": "H263", "bonds_angstrom": {"In2": 1.725}}, {"atom": "H264", "bonds_angstrom": {"In5": 1.768}}, {"atom": "In2", "bonds_angstrom": {"H263": 1.725, "O118": 2.139, "P9": 2.562, "P10": 2.643}, "bond_angles_degrees": [93.8, 94.4, 108.7, 119.5, 119.6, 122.4]}]}, "near_atoms_in_HSE06_angstrom": {"start": {"H264": [-0.44, 0.33, -1.16], "In5": [0.8, -1.81, 0.17], "H263": [-0.4, 0.61, -0.46], "P13": [2.11, -0.03, 1.44], "O125": [0.78, -2.1, -1.9], "In2": [-2.91, 1.77, 0.39], "In21": [0.53, 1.48, 2.82], "P10": [-0.88, 3.01, 1.25], "O262": [-0.77, -0.23, -3.23], "P12": [-0.8, -2.96, 1.76], "O120": [2.58, -2.81, -0.2], "O117": [2.68, 2.42, -1.46], "Al190": [-0.28, -1.96, -3.38], "O236": [-1.99, -2.18, -2.6], "Al258": [-2.61, -0.38, -3.01], "O153": [0.61, 2.24, -3.34], "P9": [-3.93, -0.16, 1.61], "O165": [3.18, 0.29, -3.25], "O121": [-3.81, -0.06, -1.7], "Al142": [-0.81, 1.32, -4.04], "O249": [-2.55, 1.48, -3.55], "O118": [-4.5, 2.49, -0.69], "Al197": [-5.08, 1.19, -1.75], "In20": [-2.35, 4.27, 2.98], "Al213": [4.86, -0.96, -2.57], "In17": [-5.4, 1.41, 3.02], "O137": [-2.29, 3.66, -12.24], "O184": [-5.75, 4.62, -11.3], "In99": [-5.17, 3.86, -13.46], "P96": [4.84, 5.16, -15.19]}, "top, those over 0.1 Å from the start": {"H264": [0.0, 0.0, 0.0], "In5": [0.65, -1.68, 0.07], "H263": [-1.38, 0.82, -1.08], "P13": [2.24, 0.02, 1.54], "In2": [-2.59, 1.54, -0.04], "P10": [-0.78, 2.94, 1.29], "O120": [2.5, -2.7, -0.16], "O117": [2.44, 2.52, -1.29], "O153": [0.46, 2.3, -3.28], "P9": [-3.76, -0.09, 1.54], "O165": [2.87, 0.37, -3.17], "O121": [-3.94, -0.16, -1.77], "O118": [-4.4, 2.43, -0.72], "In20": [-2.24, 4.28, 2.94], "Al213": [4.98, -1.08, -2.49], "In17": [-5.28, 1.4, 2.9], "O137": [-2.46, 3.64, -12.21], "O184": [-5.59, 4.71, -11.15], "In99": [-4.37, 3.61, -13.38]}, "end, those over 0.1 Å from the start": {"H264": [0.29, -0.02, 0.23], "In5": [0.59, -1.75, 0.05], "H263": [-1.46, 0.97, -1.22], "P13": [2.31, 0.05, 1.6], "O125": [0.73, -2.17, -1.97], "In2": [-2.58, 1.56, -0.06], "In21": [0.62, 1.48, 2.92], "P10": [-0.77, 2.92, 1.31], "O120": [2.48, -2.69, -0.16], "O117": [2.43, 2.51, -1.29], "O153": [0.46, 2.3, -3.28], "P9": [-3.74, -0.09, 1.52], "O165": [2.86, 0.37, -3.17], "O121": [-3.95, -0.16, -1.78], "O118": [-4.42, 2.44, -0.72], "In20": [-2.23, 4.27, 2.95], "Al213": [4.98, -1.08, -2.5], "In17": [-5.28, 1.4, 2.9], "O137": [-2.46, 3.64, -12.21], "O184": [-5.59, 4.72, -11.15], "In99": [-4.36, 3.6, -13.39]}}, "run_times": ["r²SCAN relaxation in our DFT code (262 atoms): 101 s on 16 vCPUs (AMD EPYC).", "r²SCAN single point with a search for lower states in our DFT code, 4 runs (261 to 263 atoms): 168 to 660 s each on 16 vCPUs (AMD EPYC, Intel Xeon).", "sketches of the reaction's routes from a model of springs: 3 s on 2 vCPUs (AMD EPYC).", "searches for saddles and their ends with a learned potential, and not DFT (263 atoms): 8 s on one shared H100.", "r²SCAN single point in our DFT code, 3 runs (263 atoms): 276 to 304 s each on 16 vCPUs (AMD EPYC 9755, Intel Xeon).", "r²SCAN relaxation of a reaction's end in our DFT code, 9 runs (261 to 263 atoms): 207 to 1,318 s each on 16 vCPUs (AMD EPYC, AMD EPYC 9755, Intel Xeon).", "search of the reaction's routes with the learned potential PET-MAD (263 atoms): 767 s on 16 vCPUs (AMD EPYC).", "r²SCAN elastic band in our DFT code (263 atoms): 3,145 s on 32 vCPUs (Intel Xeon).", "HSE06 relaxation in our DFT code (262 atoms): 233 s on 32 vCPUs (AMD EPYC).", "HSE06 single point with a search for lower states in our DFT code (262 atoms): 54 s on one H200.", "HSE06 relaxation of a reaction's end in our DFT code (263 atoms): 732 s on 32 vCPUs (AMD EPYC).", "HSE06 relaxation of a reaction's end in our DFT code, 2 runs (261 to 263 atoms): 29 to 35 s each on one H100.", "HSE06 elastic band in our DFT code (263 atoms): 393 s on one H100.", "HSE06 single point with a search for lower states in our DFT code, 4 runs (261 to 263 atoms): 50 to 65 s each on one H100.", "HISS single point with a search for lower states in our DFT code, 4 runs (261 to 263 atoms): 63 to 77 s each on one H100.", "HISS single point with a search for lower states in our DFT code (262 atoms): 61 s on one H200.", "RPBE single point with a search for lower states in our DFT code, 4 runs (261 to 263 atoms): 147 to 325 s each on 16 vCPUs (AMD EPYC, Intel Xeon).", "r²SCAN+rVV10 single point with a search for lower states in our DFT code, 4 runs (261 to 263 atoms): 317 to 982 s each on 16 vCPUs (Intel Xeon).", "LC-ωPBE single point with a search for lower states in our DFT code, 5 runs (261 to 263 atoms): 102 to 174 s each on one H100.", "r²SCAN displacements of hydrogen in our DFT code, 2 runs (263 atoms): 1,079 to 1,138 s each on 16 vCPUs (Intel Xeon)."]}